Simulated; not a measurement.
{"formula": "Sr3CaPu2N6", "space_group": "C2/m", "property": "band gap", "method": {"name": "HSE06, without phonons or spin–orbit coupling", "program": "dft", "known_error": "We have no test on such magnets, and in our tests on four magnetic dioxides of actinides HSE06 missed the measured gap by 0.3 eV on average."}, "notes": ["Spin–orbit coupling, which is left out, splits a partly filled f shell, and may change this gap markedly.", "Coordinates of k are in the reciprocal axes of the conventional cell.", "The remaining notes are on the crystal's structure and ground state.", "A partly filled 5f shell has several states in r²SCAN, and a calculation can end in one that is up to 0.1 eV per atom above the lowest, with another gap and another ranking of the magnetic orders.", "r²SCAN puts the filled 5f levels of plutonium too high and the empty ones too low, so the real gap may be much wider than r²SCAN's.", "r²SCAN can choose the wrong magnetic order, or give one to a crystal that really has none."], "caution": "The crystal's structure or ground state is in some doubt; see the notes after the results.", "structure": {"cell": {"a": 15.075, "b": 3.678, "c": 7.365, "beta": 105.4}, "sites": [["Sr", "2a", 0, 0, 0], ["Sr", "4i", 0.3366, 0, 0.6585], ["Ca", "2c", 0, 0, 0.5], ["Pu", "4i", 0.3315, 0, 0.1779], ["N", "4i", 0.1651, 0, 0.6157], ["N", "4i", 0.1896, 0, 0.0907], ["N", "4i", 0.4712, 0, 0.2371]], "relaxed_in": "r²SCAN", "starting_structure": "a calculated one from the Alexandria database"}, "values": {"band_gap_eV": 1.56, "gap_type": "direct", "valence_top_at": "zone-boundary point k = (1, 0, 0)", "conduction_bottom_at": "zone-boundary point k = (1, 0, 0)", "least_direct_gap_eV": 1.56, "band_gap_with_spin_orbit_eV": null}, "ground_state": {"method": "r²SCAN", "program": "dft", "energy_above_hull_meV_per_atom": 0, "band_gap_eV": 0.51, "band_gap_with_spin_orbit_eV": 0.41, "magnetic_order": "ferromagnetic", "kind_of_order_is_decided_in_this_method": false}, "notes_on_the_results": {"notes": ["Both edges belong to the majority spin.", "HSE06 with spin–orbit coupling isn't set up here for magnets. The change that the coupling makes in r²SCAN would leave a gap of 1.47 eV, but what it does to this partly filled shell there needn't hold in HSE06.", "The remaining notes are on the crystal's structure and ground state.", "The ground state's moments on plutonium are the spins alone, without the orbital moments that spin–orbit coupling brings. The real moments on plutonium, and their order, may be quite different, or they may vanish.", "The magnetic order is undecided, since the lowest states are too close to rank with confidence."]}, "run_times": {"this_property": ["HSE06 single point with band energies, 2 runs (12 atoms, 36 k-points, bands at 8 k-points, spin-polarised): 1.9 min each on 16 vCPUs (AMD EPYC).", "PBEsol+U single point, 2 runs (12 atoms, 15 k-points, spin-polarised): 10 s each on 4 vCPUs (Intel Xeon).", "PBEsol+U search for the lowest filling of the orbitals (12 atoms, 15 k-points, spin-polarised, light settings): 43 s on 4 vCPUs (Intel Xeon).", "Together these used 65 vCPU-minutes."]}}